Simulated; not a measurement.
{"series": "abstraction by a radical, as the face changes (reaction: CH₃(g) + H* → CH₄(g); crystal: diamond; cover of the other sites: H; at a surface C atom)", "what_changes": "the face", "about": "These values are gathered from the members' own records, and the series may have further members that aren't given here. A pair of members is compared in the methods that have both. The methods disagree on it if two put it in opposite orders, each by more than any stated margin, and it's otherwise too close to tell if one is within that margin. Signs are counted likewise. A percentage is null where the mean size is within the margin. Agreement between methods doesn't show that they're right.", "quantities": [{"quantity": "the barrier from the lowest earlier minimum on the surface to the saddle, in eV", "methods_and_checks": ["Plane-wave PAW DFT on slabs in the DFT code, with no zero-point terms. A learned potential proposed the structures, r²SCAN+rVV10 converged them, and any other method is a single point on those. This sort of step missed our check against measurements. Against 3 measured activation energies for an H atom to take hydrogen from silicon or diamond, with zero-point terms added and the lowest of our mechanisms for each, r²SCAN+rVV10 was off by 0.15 eV on average (131% of their mean size), and too low in each. Most of that error is diamond's, as silicon has almost no barrier. RPBE has no dispersion term, so can put a state that dispersion binds, as it does a large adsorbed molecule, far too high. The methods' agreement is therefore also counted without it. A value “on a cluster” is a hybrid's on the slab, corrected to the named method on a cluster that is cut from it, and so isn't independent of that hybrid's."], "members": [{"member": "(001)-2×1", "r²SCAN+rVV10": 0.43, "CCSD(T) on a cluster": 0.62, "HSE06-D3(BJ)": 0.45, "rev-vdW-DF2": 0.31, "RPBE": 0.49, "ωB97M-V": 0.6}, {"member": "(110)", "r²SCAN+rVV10": 0.37, "CCSD(T) on a cluster": 0.57, "HSE06-D3(BJ)": 0.41, "rev-vdW-DF2": 0.25, "RPBE": 0.45, "ωB97M-V": 0.55}, {"member": "(111)", "r²SCAN+rVV10": 0.35, "CCSD(T) on a cluster": 0.55, "HSE06-D3(BJ)": 0.38, "rev-vdW-DF2": 0.23, "RPBE": 0.43, "ωB97M-V": 0.53}], "agreement": {"margin": 0.03, "all methods but CCSD(T) on a cluster and RPBE": {"on_each_member's_sign": {"agree": 3, "disagree": 0}, "on_each_pair's_order": {"agree": 2, "disagree": 0, "too_close_to_tell": 1}}, "all methods": {"on_each_member's_sign": {"agree": 3, "disagree": 0}, "on_each_pair's_order": {"agree": 2, "disagree": 0, "too_close_to_tell": 1}}, "HSE06-D3(BJ) against r²SCAN+rVV10": {"on_each_member's_sign": {"agree": 3, "disagree": 0}, "on_each_pair's_order": {"agree": 2, "disagree": 0, "too_close_to_tell": 1}, "mean_difference": 0.03, "mean_absolute_difference_as_percent_of_the_mean_size": 7.8, "mean_absolute_difference_in_changes_between_members_as_percent_of_their_mean_size": 25.0}, "rev-vdW-DF2 against r²SCAN+rVV10": {"on_each_member's_sign": {"agree": 3, "disagree": 0}, "on_each_pair's_order": {"agree": 2, "disagree": 0, "too_close_to_tell": 1}, "mean_difference": -0.12, "mean_absolute_difference_as_percent_of_the_mean_size": 31.3, "mean_absolute_difference_in_changes_between_members_as_percent_of_their_mean_size": 0.0}, "ωB97M-V against r²SCAN+rVV10": {"on_each_member's_sign": {"agree": 3, "disagree": 0}, "on_each_pair's_order": {"agree": 2, "disagree": 0, "too_close_to_tell": 1}, "mean_difference": 0.177, "mean_absolute_difference_as_percent_of_the_mean_size": 46.1, "mean_absolute_difference_in_changes_between_members_as_percent_of_their_mean_size": 12.5}, "CCSD(T) on a cluster against r²SCAN+rVV10": {"on_each_member's_sign": {"agree": 3, "disagree": 0}, "on_each_pair's_order": {"agree": 2, "disagree": 0, "too_close_to_tell": 1}, "mean_difference": 0.197, "mean_absolute_difference_as_percent_of_the_mean_size": 51.3, "mean_absolute_difference_in_changes_between_members_as_percent_of_their_mean_size": 12.5}, "RPBE against r²SCAN+rVV10": {"on_each_member's_sign": {"agree": 3, "disagree": 0}, "on_each_pair's_order": {"agree": 2, "disagree": 0, "too_close_to_tell": 1}, "mean_difference": 0.0733, "mean_absolute_difference_as_percent_of_the_mean_size": 19.1, "mean_absolute_difference_in_changes_between_members_as_percent_of_their_mean_size": 25.0}}}, {"quantity": "the largest rise on the whole way from the reactants to the products, any desorption included, in eV", "methods_and_checks": ["Plane-wave PAW DFT on slabs in the DFT code, with no zero-point terms. A learned potential proposed the structures, r²SCAN+rVV10 converged them, and any other method is a single point on those. This sort of step missed our check against measurements. Against 3 measured activation energies for an H atom to take hydrogen from silicon or diamond, with zero-point terms added and the lowest of our mechanisms for each, r²SCAN+rVV10 was off by 0.15 eV on average (131% of their mean size), and too low in each. Most of that error is diamond's, as silicon has almost no barrier. RPBE has no dispersion term, so can put a state that dispersion binds, as it does a large adsorbed molecule, far too high. The methods' agreement is therefore also counted without it. A value “on a cluster” is a hybrid's on the slab, corrected to the named method on a cluster that is cut from it, and so isn't independent of that hybrid's."], "members": [{"member": "(001)-2×1", "r²SCAN+rVV10": 0.43, "CCSD(T) on a cluster": 0.62, "HSE06-D3(BJ)": 0.45, "rev-vdW-DF2": 0.31, "RPBE": 0.54, "ωB97M-V": 0.6}, {"member": "(110)", "r²SCAN+rVV10": 0.37, "CCSD(T) on a cluster": 0.57, "HSE06-D3(BJ)": 0.41, "rev-vdW-DF2": 0.25, "RPBE": 0.51, "ωB97M-V": 0.55}, {"member": "(111)", "r²SCAN+rVV10": 0.35, "CCSD(T) on a cluster": 0.55, "HSE06-D3(BJ)": 0.38, "rev-vdW-DF2": 0.23, "RPBE": 0.48, "ωB97M-V": 0.53}], "agreement": {"margin": 0.03, "all methods but CCSD(T) on a cluster and RPBE": {"on_each_member's_sign": {"agree": 3, "disagree": 0}, "on_each_pair's_order": {"agree": 2, "disagree": 0, "too_close_to_tell": 1}}, "all methods": {"on_each_member's_sign": {"agree": 3, "disagree": 0}, "on_each_pair's_order": {"agree": 1, "disagree": 0, "too_close_to_tell": 2}}, "HSE06-D3(BJ) against r²SCAN+rVV10": {"on_each_member's_sign": {"agree": 3, "disagree": 0}, "on_each_pair's_order": {"agree": 2, "disagree": 0, "too_close_to_tell": 1}, "mean_difference": 0.03, "mean_absolute_difference_as_percent_of_the_mean_size": 7.8, "mean_absolute_difference_in_changes_between_members_as_percent_of_their_mean_size": 25.0}, "rev-vdW-DF2 against r²SCAN+rVV10": {"on_each_member's_sign": {"agree": 3, "disagree": 0}, "on_each_pair's_order": {"agree": 2, "disagree": 0, "too_close_to_tell": 1}, "mean_difference": -0.12, "mean_absolute_difference_as_percent_of_the_mean_size": 31.3, "mean_absolute_difference_in_changes_between_members_as_percent_of_their_mean_size": 0.0}, "ωB97M-V against r²SCAN+rVV10": {"on_each_member's_sign": {"agree": 3, "disagree": 0}, "on_each_pair's_order": {"agree": 2, "disagree": 0, "too_close_to_tell": 1}, "mean_difference": 0.177, "mean_absolute_difference_as_percent_of_the_mean_size": 46.1, "mean_absolute_difference_in_changes_between_members_as_percent_of_their_mean_size": 12.5}, "CCSD(T) on a cluster against r²SCAN+rVV10": {"on_each_member's_sign": {"agree": 3, "disagree": 0}, "on_each_pair's_order": {"agree": 2, "disagree": 0, "too_close_to_tell": 1}, "mean_difference": 0.197, "mean_absolute_difference_as_percent_of_the_mean_size": 51.3, "mean_absolute_difference_in_changes_between_members_as_percent_of_their_mean_size": 12.5}, "RPBE against r²SCAN+rVV10": {"on_each_member's_sign": {"agree": 3, "disagree": 0}, "on_each_pair's_order": {"agree": 1, "disagree": 0, "too_close_to_tell": 2}, "mean_difference": 0.127, "mean_absolute_difference_as_percent_of_the_mean_size": 33.0, "mean_absolute_difference_in_changes_between_members_as_percent_of_their_mean_size": 37.5}}}, {"quantity": "the saddle's energy from the gas, in eV", "methods_and_checks": ["Plane-wave PAW DFT on slabs in the DFT code, with no zero-point terms. A learned potential proposed the structures, r²SCAN+rVV10 converged them, and any other method is a single point on those. This sort of step missed our check against measurements. Against 3 measured activation energies for an H atom to take hydrogen from silicon or diamond, with zero-point terms added and the lowest of our mechanisms for each, r²SCAN+rVV10 was off by 0.15 eV on average (131% of their mean size), and too low in each. Most of that error is diamond's, as silicon has almost no barrier. RPBE has no dispersion term, so can put a state that dispersion binds, as it does a large adsorbed molecule, far too high. The methods' agreement is therefore also counted without it. A value “on a cluster” is a hybrid's on the slab, corrected to the named method on a cluster that is cut from it, and so isn't independent of that hybrid's."], "members": [{"member": "(001)-2×1", "r²SCAN+rVV10": 0.31, "CCSD(T) on a cluster": 0.49, "HSE06-D3(BJ)": 0.33, "rev-vdW-DF2": 0.19, "RPBE": 0.54, "ωB97M-V": 0.47}, {"member": "(110)", "r²SCAN+rVV10": 0.23, "CCSD(T) on a cluster": 0.42, "HSE06-D3(BJ)": 0.27, "rev-vdW-DF2": 0.11, "RPBE": 0.51, "ωB97M-V": 0.4}, {"member": "(111)", "r²SCAN+rVV10": 0.23, "CCSD(T) on a cluster": 0.42, "HSE06-D3(BJ)": 0.25, "rev-vdW-DF2": 0.11, "RPBE": 0.48, "ωB97M-V": 0.39}], "agreement": {"margin": 0.03, "all methods but CCSD(T) on a cluster and RPBE": {"on_each_member's_sign": {"agree": 3, "disagree": 0}, "on_each_pair's_order": {"agree": 2, "disagree": 0, "too_close_to_tell": 1}}, "all methods": {"on_each_member's_sign": {"agree": 3, "disagree": 0}, "on_each_pair's_order": {"agree": 1, "disagree": 0, "too_close_to_tell": 2}}, "HSE06-D3(BJ) against r²SCAN+rVV10": {"on_each_member's_sign": {"agree": 3, "disagree": 0}, "on_each_pair's_order": {"agree": 2, "disagree": 0, "too_close_to_tell": 1}, "mean_difference": 0.0267, "mean_absolute_difference_as_percent_of_the_mean_size": 10.4, "mean_absolute_difference_in_changes_between_members_as_percent_of_their_mean_size": 25.0}, "rev-vdW-DF2 against r²SCAN+rVV10": {"on_each_member's_sign": {"agree": 3, "disagree": 0}, "on_each_pair's_order": {"agree": 2, "disagree": 0, "too_close_to_tell": 1}, "mean_difference": -0.12, "mean_absolute_difference_as_percent_of_the_mean_size": 46.8, "mean_absolute_difference_in_changes_between_members_as_percent_of_their_mean_size": 0.0}, "ωB97M-V against r²SCAN+rVV10": {"on_each_member's_sign": {"agree": 3, "disagree": 0}, "on_each_pair's_order": {"agree": 2, "disagree": 0, "too_close_to_tell": 1}, "mean_difference": 0.163, "mean_absolute_difference_as_percent_of_the_mean_size": 63.6, "mean_absolute_difference_in_changes_between_members_as_percent_of_their_mean_size": 12.5}, "CCSD(T) on a cluster against r²SCAN+rVV10": {"on_each_member's_sign": {"agree": 3, "disagree": 0}, "on_each_pair's_order": {"agree": 2, "disagree": 0, "too_close_to_tell": 1}, "mean_difference": 0.187, "mean_absolute_difference_as_percent_of_the_mean_size": 72.7, "mean_absolute_difference_in_changes_between_members_as_percent_of_their_mean_size": 12.5}, "RPBE against r²SCAN+rVV10": {"on_each_member's_sign": {"agree": 3, "disagree": 0}, "on_each_pair's_order": {"agree": 1, "disagree": 0, "too_close_to_tell": 2}, "mean_difference": 0.253, "mean_absolute_difference_as_percent_of_the_mean_size": 98.7, "mean_absolute_difference_in_changes_between_members_as_percent_of_their_mean_size": 62.5}}}, {"quantity": "the adsorption energy, in eV", "methods_and_checks": ["Plane-wave PAW DFT on slabs in the DFT code, with no zero-point terms. A learned potential proposed the structures, r²SCAN+rVV10 converged them, and any other method is a single point on those. This sort of step missed our check against measurements. Against 3 measured activation energies for an H atom to take hydrogen from silicon or diamond, with zero-point terms added and the lowest of our mechanisms for each, r²SCAN+rVV10 was off by 0.15 eV on average (131% of their mean size), and too low in each. Most of that error is diamond's, as silicon has almost no barrier. RPBE has no dispersion term, so can put a state that dispersion binds, as it does a large adsorbed molecule, far too high. The methods' agreement is therefore also counted without it. A value “on a cluster” is a hybrid's on the slab, corrected to the named method on a cluster that is cut from it, and so isn't independent of that hybrid's."], "members": [{"member": "(001)-2×1", "r²SCAN+rVV10": -0.12, "CCSD(T) on a cluster": -0.13, "HSE06-D3(BJ)": -0.13, "rev-vdW-DF2": -0.12, "RPBE": 0.05, "ωB97M-V": -0.13}, {"member": "(110)", "r²SCAN+rVV10": -0.14, "CCSD(T) on a cluster": -0.15, "HSE06-D3(BJ)": -0.15, "rev-vdW-DF2": -0.15, "RPBE": 0.07, "ωB97M-V": -0.16}, {"member": "(111)", "r²SCAN+rVV10": -0.12, "CCSD(T) on a cluster": -0.13, "HSE06-D3(BJ)": -0.13, "rev-vdW-DF2": -0.13, "RPBE": 0.05, "ωB97M-V": -0.14}], "agreement": {"margin": 0.03, "all methods but CCSD(T) on a cluster and RPBE": {"on_each_member's_sign": {"agree": 3, "disagree": 0}, "on_each_pair's_order": {"agree": 0, "disagree": 0, "too_close_to_tell": 3}}, "all methods": {"on_each_member's_sign": {"agree": 0, "disagree": 3}, "on_each_pair's_order": {"agree": 0, "disagree": 0, "too_close_to_tell": 3}}, "HSE06-D3(BJ) against r²SCAN+rVV10": {"on_each_member's_sign": {"agree": 3, "disagree": 0}, "on_each_pair's_order": {"agree": 0, "disagree": 0, "too_close_to_tell": 3}, "mean_difference": -0.01, "mean_absolute_difference_as_percent_of_the_mean_size": 7.9, "mean_absolute_difference_in_changes_between_members_as_percent_of_their_mean_size": null}, "rev-vdW-DF2 against r²SCAN+rVV10": {"on_each_member's_sign": {"agree": 3, "disagree": 0}, "on_each_pair's_order": {"agree": 0, "disagree": 0, "too_close_to_tell": 3}, "mean_difference": -0.00667, "mean_absolute_difference_as_percent_of_the_mean_size": 5.3, "mean_absolute_difference_in_changes_between_members_as_percent_of_their_mean_size": null}, "ωB97M-V against r²SCAN+rVV10": {"on_each_member's_sign": {"agree": 3, "disagree": 0}, "on_each_pair's_order": {"agree": 0, "disagree": 0, "too_close_to_tell": 3}, "mean_difference": -0.0167, "mean_absolute_difference_as_percent_of_the_mean_size": 13.2, "mean_absolute_difference_in_changes_between_members_as_percent_of_their_mean_size": null}, "CCSD(T) on a cluster against r²SCAN+rVV10": {"on_each_member's_sign": {"agree": 3, "disagree": 0}, "on_each_pair's_order": {"agree": 0, "disagree": 0, "too_close_to_tell": 3}, "mean_difference": -0.01, "mean_absolute_difference_as_percent_of_the_mean_size": 7.9, "mean_absolute_difference_in_changes_between_members_as_percent_of_their_mean_size": null}, "RPBE against r²SCAN+rVV10": {"on_each_member's_sign": {"agree": 0, "disagree": 3}, "on_each_pair's_order": {"agree": 0, "disagree": 0, "too_close_to_tell": 3}, "mean_difference": 0.183, "mean_absolute_difference_as_percent_of_the_mean_size": 144.7, "mean_absolute_difference_in_changes_between_members_as_percent_of_their_mean_size": null}}}, {"quantity": "the reaction energy, in eV", "methods_and_checks": ["Plane-wave PAW DFT on slabs in the DFT code, with no zero-point terms. A learned potential proposed the structures, r²SCAN+rVV10 converged them, and any other method is a single point on those. This sort of step missed our check against measurements. Against 3 measured activation energies for an H atom to take hydrogen from silicon or diamond, with zero-point terms added and the lowest of our mechanisms for each, r²SCAN+rVV10 was off by 0.15 eV on average (131% of their mean size), and too low in each. Most of that error is diamond's, as silicon has almost no barrier. RPBE has no dispersion term, so can put a state that dispersion binds, as it does a large adsorbed molecule, far too high. The methods' agreement is therefore also counted without it. A value “on a cluster” is a hybrid's on the slab, corrected to the named method on a cluster that is cut from it, and so isn't independent of that hybrid's."], "members": [{"member": "(001)-2×1", "r²SCAN+rVV10": -0.11, "CCSD(T) on a cluster": -0.01, "HSE06-D3(BJ)": -0.11, "rev-vdW-DF2": -0.14, "RPBE": -0.22, "ωB97M-V": -0.04}, {"member": "(110)", "r²SCAN+rVV10": -0.49, "CCSD(T) on a cluster": -0.35, "HSE06-D3(BJ)": -0.48, "rev-vdW-DF2": -0.55, "RPBE": -0.65, "ωB97M-V": -0.39}, {"member": "(111)", "r²SCAN+rVV10": -0.28, "CCSD(T) on a cluster": -0.15, "HSE06-D3(BJ)": -0.29, "rev-vdW-DF2": -0.34, "RPBE": -0.44, "ωB97M-V": -0.2}], "agreement": {"margin": 0.03, "all methods but CCSD(T) on a cluster and RPBE": {"on_each_member's_sign": {"agree": 3, "disagree": 0}, "on_each_pair's_order": {"agree": 3, "disagree": 0}}, "all methods": {"on_each_member's_sign": {"agree": 2, "disagree": 0, "too_close_to_tell": 1}, "on_each_pair's_order": {"agree": 3, "disagree": 0}}, "HSE06-D3(BJ) against r²SCAN+rVV10": {"on_each_member's_sign": {"agree": 3, "disagree": 0}, "on_each_pair's_order": {"agree": 3, "disagree": 0}, "mean_difference": 0.0, "mean_absolute_difference_as_percent_of_the_mean_size": 2.3, "mean_absolute_difference_in_changes_between_members_as_percent_of_their_mean_size": 5.3}, "rev-vdW-DF2 against r²SCAN+rVV10": {"on_each_member's_sign": {"agree": 3, "disagree": 0}, "on_each_pair's_order": {"agree": 3, "disagree": 0}, "mean_difference": -0.05, "mean_absolute_difference_as_percent_of_the_mean_size": 17.0, "mean_absolute_difference_in_changes_between_members_as_percent_of_their_mean_size": 7.9}, "ωB97M-V against r²SCAN+rVV10": {"on_each_member's_sign": {"agree": 3, "disagree": 0}, "on_each_pair's_order": {"agree": 3, "disagree": 0}, "mean_difference": 0.0833, "mean_absolute_difference_as_percent_of_the_mean_size": 28.4, "mean_absolute_difference_in_changes_between_members_as_percent_of_their_mean_size": 7.9}, "CCSD(T) on a cluster against r²SCAN+rVV10": {"on_each_member's_sign": {"agree": 2, "disagree": 0, "too_close_to_tell": 1}, "on_each_pair's_order": {"agree": 3, "disagree": 0}, "mean_difference": 0.123, "mean_absolute_difference_as_percent_of_the_mean_size": 42.0, "mean_absolute_difference_in_changes_between_members_as_percent_of_their_mean_size": 10.5}, "RPBE against r²SCAN+rVV10": {"on_each_member's_sign": {"agree": 3, "disagree": 0}, "on_each_pair's_order": {"agree": 3, "disagree": 0}, "mean_difference": -0.143, "mean_absolute_difference_as_percent_of_the_mean_size": 48.9, "mean_absolute_difference_in_changes_between_members_as_percent_of_their_mean_size": 13.2}}}]}